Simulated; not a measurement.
{"step": "CH2CHCH(CH2)O* + O* → CH2CH(O)CHCH* + OH*", "face": "Mo(110)", "about": "Part of a network of reactions for the thermal atomic layer deposition of Mo on itself. The slab was cut from the crystal at rev-vdW-DF2's lattice (a = 3.149 Å), and is 6.7 Å thick, with its lowest 50% of atoms held. In rev-vdW-DF2's tests of this slab with Cl, CO and an adatom, a finer k-mesh than the energies' moved an energy of adsorption by up to 0.03 eV (1.5%), a wider cell (where the site was the same) by 0.02 eV (0.8%), and more held layers by 0.02 eV (0.9%), where the percentages are of those energies' mean size. ", "method": "Plane-wave PAW DFT in our DFT code. rev-vdW-DF2 made the structures and vibrations, from starts that learned potentials proposed, and r²SCAN+rVV10, optB88-vdW and RPBE are single points on those structures. optB88-vdW is close kin to rev-vdW-DF2, so their agreement shows little, and RPBE has no dispersion, so it binds large fragments too weakly. A star marks what is adsorbed. Each fragment is alone in its cell on a clean face, where a film that grows is crowded and rough. Energies are electronic, with no zero-point energy unless they say so. The slab is Mo64, with its lowest 32 atoms held, in a cell of 1.12 nm² by 22.5 Å, with a dipole correction. Its k-mesh is 2×2 shifted for structures and 3×3 for energies, which are extrapolated from a Gaussian smearing of 0.2 eV. Each energy had a search for lower electronic states. rev-vdW-DF2's also tested for a magnet, and the other methods have spin only where it found one. Wavenumbers are with the slab held still, so by the reduced mass the stretch of a bond to one of its atoms is too low, by up to about half where that atom is much the lighter. Reactants and products are each at their lowest found, and apart, from runs that aren't among those timed here. Atoms count as bonded within 1.22 times the sum of their covalent radii plus 0.1 Å, and hollows of different stacking aren't told apart.", "search": "The learned potential PET-MAD began 18 scans and 40 guesses with the bonds half made, and refined the lowest, which it also tried at 24 other places. Another learned potential climbed from 32 copies of the lowest tops. DFT tried 2 of the lowest paths, and a lower one may exist. Moves between sites and conformers are taken to be faster than the step. One calculator jumped between all these structures, which is the likely cause of any warning on its trajectory's energy.", "known_errors": ["Against 15 barriers of small molecules on Ru, Rh, Ir and NiAl, derived from measurements (three are those of functionals that match molecular beams, one of them RPBE), the mean absolute error was 0.41 eV (46% of the mean size) in rev-vdW-DF2, 0.50 (55%) in r²SCAN+rVV10, 0.35 (39%) in optB88-vdW and 0.16 (18%) in RPBE. On average rev-vdW-DF2 put the 7 from the gas 0.56 eV (77%) too low, the 5 splittings on the surface 0.29 eV (31%) too low and the 3 recombinations 0.28 eV (22%) too high. In rev-vdW-DF2, 29 differences between them of over 0.2 eV (0.87 on average) were 58% off, and 86% had the right sign. So rev-vdW-DF2 missed our pass mark (0.2 eV and 25%, with differences under 50% off and 85% right in sign). RPBE met it. Trends between faces are barely tested. No measured case had a halogen, a precursor or a large ligand, or was on Mo or a silicide.", "A random 162 steps were searched again on PET-MAD alone, about three times as hard and from another seed. In rev-vdW-DF2 its top was over 0.1 eV lower (about 14% of a typical barrier) in 24, and that much higher in 11. Only 10 of the lower ones were converged saddles that lead to the products, and those were at most 0.5 eV lower.", "As a test of the program alone, VASP made r²SCAN+rVV10 single points on the same structures for 1099 steps of smaller fragments without spin. Its barriers differed from our DFT code's by a mean 0.004 eV (0.6% of their mean size), and by at most 0.03."], "outcome": "The top is a saddle that was converged on DFT's forces, with a negative curvature along its mode. DFT relaxations from its two sides gave the structures before and after it. Those could stop at 0.05 eV/Å, so either may be a shelf and no true minimum.", "top_above_the_reactants_eV": {"rev-vdW-DF2": 1.23, "r²SCAN+rVV10": 1.29, "optB88-vdW": 1.33, "RPBE": 1.29, "range": "0.10 eV, 8% of their mean size (0.10 eV without RPBE)"}, "reaction_energy_eV": {"rev-vdW-DF2": 0.49, "r²SCAN+rVV10": 0.5, "optB88-vdW": 0.55, "RPBE": 0.52, "range": "0.06 eV, 12% of their mean size (0.06 eV without RPBE)", "signs": "agree"}, "rates": {"about": "By transition-state theory, at kT/h over the highest in free energy of the top and the two sides, with no tunnelling, diffusion or count of equivalent paths. Where two fragments meet, a constant is per site, and is to be multiplied by both coverages. The adsorbate's atoms vibrate harmonically on a rigid slab, with imaginary modes and those under 50 cm⁻¹ raised to that, which understates the entropy of what is loosely bound.", "°C": [200, 300, 400], "forward": {"rev-vdW-DF2_zero_point_change_to_the_top_eV": -0.18, "rev-vdW-DF2_prefactor_over_the_top_at_300_°C_per_s": "9.7e+12", "log10_rate_constant_per_s": {"rev-vdW-DF2": [1.7, 3.7, 5.1], "r²SCAN+rVV10": [1.0, 3.2, 4.7], "optB88-vdW": [0.6, 2.8, 4.4], "RPBE": [1.1, 3.2, 4.7], "range": [1.1, 0.9, 0.7], "range_without_RPBE": [1.1, 0.9, 0.7]}}, "backward": {"rev-vdW-DF2_zero_point_change_to_the_top_eV": -0.15, "rev-vdW-DF2_prefactor_over_the_top_at_300_°C_per_s": "6.7e+12", "log10_rate_constant_per_s": {"rev-vdW-DF2": [6.5, 7.6, 8.4], "r²SCAN+rVV10": [6.0, 7.2, 8.1], "optB88-vdW": [6.0, 7.2, 8.1], "RPBE": [6.2, 7.4, 8.2], "range": [0.5, 0.4, 0.3], "range_without_RPBE": [0.5, 0.4, 0.3]}}}, "in_rev-vdW-DF2": {"apart": {"CH2CHCH(CH2)O*": "C to 2 Mo (×2); C to 1 Mo (×2); O to 3 Mo", "O*": "O to 3 Mo", "CH2CH(O)CHCH*": "C to 3 Mo; C to 2 Mo (×2); C to 1 Mo; O to 2 Mo", "OH*": "O to 3 Mo"}, "along_the_path": {"before": {"eV_against_the_top_on_the_structures_mesh": -1.28, "parting_C1–H3_Å": 1.1, "forming_H3–O12_Å": 2.48, "bonded": "C to 2 Mo (×3); C to 1 Mo; O to 2 Mo; O to 3 Mo"}, "top": {"eV_against_the_top_on_the_structures_mesh": 0.0, "parting_C1–H3_Å": 1.57, "forming_H3–O12_Å": 1.24, "bonded": "C to 3 Mo; H to 1 Mo; C to 2 Mo (×2); C to 1 Mo; O to 2 Mo; O to 3 Mo"}, "after": {"eV_against_the_top_on_the_structures_mesh": -0.72, "parting_C1–H3_Å": 3.17, "forming_H3–O12_Å": 0.97, "bonded": "C to 3 Mo; C to 2 Mo (×2); C to 1 Mo; O to 2 Mo; O to 3 Mo"}}, "at_the_top": {"bonds_to_the_slab_Å": {"C1–Mo(s)": [2.27, 2.31, 2.37], "H3–Mo(s)": [2.12], "C4–Mo(s)": [2.28, 2.38], "C6–Mo(s)": [2.58], "C8–Mo(s)": [2.28, 2.45], "O11–Mo(s)": [2.09, 2.16], "O12–Mo(s)": [2.11, 2.14, 2.22]}, "own_bonds_Å": {"C1–C4": 1.53, "C4–C6": 1.57, "C6–C8": 1.53, "C6–O11": 1.44, "H3–O12": 1.24}, "bader_charge_e": -2.77, "bader_charges_e": {"C1": -0.75, "C4": -0.36, "C6": 0.46, "C8": -0.4, "O11": -1.09, "O12": -1.14}, "work_function_eV": {"clean": 4.84, "with_it": 4.28}, "d_band_centre_of_the_bonded_atoms_when_clean_eV": -0.21, "largest_move_of_a_slab_atom_Å": 0.22, "wavenumbers_cm-1": "1485i 131 214 233 296 304 328 338 371 381 424 435 481 528 559 598 624 771 831 872 937 970 977 1044 1076 1113 1197 1212 1244 1259 1323 2739 2840 2890 2900 2970", "structure_Å": "C1 0.00 0.00 1.69; H2 -0.60 0.05 2.62; H3 -0.22 1.56 1.66; C4 1.37 -0.63 1.90; H5 2.00 -0.12 2.65; C6 1.36 -2.15 2.33; H7 1.11 -2.20 3.41; C8 2.70 -2.81 2.00; H9 2.63 -3.90 2.26; H10 3.51 -2.38 2.60; O11 0.29 -2.82 1.63; O12 -0.90 2.55 1.36; Mo(s) 1.43 0.77 0.11; Mo(s) -1.40 0.83 0.05; Mo(s) -0.61 -1.68 0.14; Mo(s) 2.44 -1.66 0.04; Mo(s) 3.26 -4.21 0.07; Mo(s) 0.49 -4.30 0.06; Mo(s) 0.50 3.42 0.06; Mo(s) -2.31 3.50 0.06"}}, "run_times": ["a search for a fragment's poses with the learned potential PET-MAD (75 atoms): 581 s on 16 vCPUs (AMD EPYC).", "a search for a step's saddles with the learned potential PET-MAD (76 atoms): 878 s on 16 vCPUs (AMD EPYC).", "rev-vdW-DF2 search for a saddle and its ends in our DFT code, with the learned potential PET-MAD choosing the steps (76 atoms): 781 s on 16 vCPUs (Intel Xeon).", "rev-vdW-DF2 relaxation of a slab in our DFT code (64 atoms): 29 s on 16 vCPUs (AMD EPYC).", "rev-vdW-DF2 single point on a slab in our DFT code, with a search for lower electronic states, 3 runs (64 to 76 atoms): 19 to 257 s each on 16 vCPUs (AMD EPYC).", "r²SCAN+rVV10 single point on a slab in our DFT code, with a search for lower electronic states, 2 runs (64 to 76 atoms): 123 to 131 s each on 16 vCPUs (AMD EPYC).", "optB88-vdW single point on a slab in our DFT code, with a search for lower electronic states, 2 runs (64 to 76 atoms): 37 to 84 s each on 16 vCPUs (AMD EPYC).", "RPBE single point on a slab in our DFT code, with a search for lower electronic states, 2 runs (64 to 76 atoms): 32 to 45 s each on 16 vCPUs (AMD EPYC).", "searches for saddles and their ends with a learned potential, and not DFT (76 atoms): 10 s on one shared H100.", "rev-vdW-DF2 force constants of an adsorbate by finite differences in our DFT code, 2 runs (76 atoms): 493 to 1,205 s each on 16 vCPUs (AMD EPYC)."]}